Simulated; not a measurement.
{"material": "amorphous SiO₂/largely crystalline HfO₂ with an oxide layer of 75% Ca and 25% Ra", "family": "dipole layers between amorphous silica and largely crystalline hafnia", "design": {"dopant": "Ca", "codopant": "Ra", "share": 25}, "added_cations_1e14_per_cm2": {"Ca": 5.44, "Ra": 1.81}, "method": "Learned potentials made this structure. NEP89 quenched the two films, and PET-MAD relaxed them, and then, with every mass set to 25 u, melted the middle of the stack at 5000 K, held it at 3200 K for 4.5 ps, cooled it to 1400 K in 9 ps and then to 100 K, and relaxed it. r²SCAN at 500 eV (PAW, Γ point, dipole correction) then relaxed it for up to 12 steps, towards 0.12 eV/Å. Atoms tagged 0 stayed where the potentials put them, and those tagged 2 moved as one body. The undoped stacks' and crystalline oxides' values were calculated beforehand in the DFT code, with the same PAW files. A threshold shift is the vacuum step of a blank, which is the same stack with a layer of HfO₂, less this stack's.", "check_against_measurements": "This method missed its check: for six elements, differences between mean shifts were 0.32 V off, where 0.25 was allowed and predicting no change gives 0.44. That supports a large change's direction, and not its size. The other quantities are unchecked. No measured shift was compared for Ca. No measured shift was compared for Ra.", "limits": "There is no silicon channel, gate metal or fixed charge, and the layer was put at the interface by hand. The potentials have no explicit long-range electrostatics. PET-MAD's energies favour large dipoles more than r²SCAN's do, so it probably exaggerates differences between layers. The slab's free faces can set its gap. The melt's height is fixed by an assumed volume for each oxide, which the added thickness mostly repeats.", "note": "This is one small glass. Its step scatters from glass to glass by 0.6 to 1.2 V, depending on the layer, so only the mean of many is a prediction. A state's shares are as the DFT code divides it among the atoms, and another division would give other shares.", "zero_of_the_shifts": "The blank only adds HfO₂ to HfO₂, which should shift nothing, yet its vacuum step lies 0.26 ± 0.05 V from that of the stack with no layer, for an unknown cause. So the zero of these shifts is unsure by about that much, and those from the blank were mostly more negative than the measured ones.", "threshold_shift_of_all_cells_V": {"mean": -1.107, "standard_error": 0.083, "cells": 127, "mean_from_the_stack_with_no_layer": -0.846}, "r2SCAN": {"vacuum_step_hafnia_less_silica_eV": -1.15, "slab_gap_eV": 3.777, "highest_filled_state_shares": {"Si": 0.0, "O": 0.96, "Hf": 0.04, "Ra": 0.0, "Ca": 0.0}, "lowest_empty_state_shares": {"Si": 0.01, "O": 0.48, "Hf": 0.4, "Ra": 0.04, "Ca": 0.08}, "threshold_shift_V": -0.222, "largest_force_left_eV_per_angstrom": 0.119, "dopants": {"Ca": {"effective_coordination_number": 4.44, "oxygen_bond_angstrom": 2.32, "share_of_its_oxygens_on_Si": 0.7, "share_of_its_oxygens_on_Hf": 0.4}, "Ra": {"effective_coordination_number": 6.63, "oxygen_bond_angstrom": 2.882, "share_of_its_oxygens_on_Si": 0.13, "share_of_its_oxygens_on_Hf": 0.93}}, "Si_O_Si_bridges": 43, "oxygens_on_one_Si": 11, "O_O_bonds": 0}, "structure_from_the_learned_potentials": {"cell_angstrom": [10.5, 10.5, 29.0], "elements": "Si Si Si O Si O Si O O O O Si Si Si Si O O Si O Si Si O O Si O Si O O Si O O Si O Si O Si Si O Si Si Si O O O O O O O O Si O O O O Si O O O O O O O O O O O O O O O O O O Hf Hf O O O O O O O O O Hf O O O O O O O O Hf O O O Hf O Hf O O Hf O Hf Hf Hf O O O Hf O O Hf Hf O O Hf O O Hf Hf O O O Hf Hf O O Hf Hf O Hf O O O O Hf Hf O O Hf O O O Ra O O O O O Ra Ca Ca O Ca Ca Ca Ca O", "tags": "1011110001110111010111011010011010000100011100000101010010010000010101112111121121112221222121112212112211222222221122221121211112112121121212211111111111111111", "positions_angstrom": [[3.06, 7.201, 11.158], [4.583, 10.281, 6.169], [5.536, 6.06, 10.93], [9.632, 0.092, 12.234], [1.847, 0.588, 15.484], [8.278, 3.799, 10.141], [7.96, 3.932, 8.555], [3.571, 0.845, 5.411], [2.392, 4.998, 7.673], [2.208, 4.058, 13.013], [5.898, 6.994, 9.676], [7.578, 6.305, 13.144], [2.43, 1.911, 5.928], [0.646, 0.563, 12.5], [4.372, 3.235, 10.368], [3.185, 0.715, 9.999], [4.439, 0.126, 7.772], [1.557, 3.513, 11.659], [9.932, 1.533, 7.427], [9.174, 4.768, 11.287], [8.816, 10.034, 10.909], [4.467, 6.758, 11.919], [4.771, 2.489, 8.95], [3.17, 10.117, 11.193], [5.061, 4.673, 10.307], [3.667, 1.329, 8.574], [3.054, 6.264, 9.832], [2.744, 3.464, 5.5], [8.448, 7.494, 6.726], [6.958, 5.268, 14.258], [1.61, 10.03, 11.73], [3.612, 7.319, 6.456], [1.95, 7.158, 12.303], [7.721, 10.218, 5.988], [0.664, 5.128, 5.807], [2.115, 6.365, 8.505], [6.062, 6.389, 8.195], [9.122, 5.855, 12.745], [2.249, 4.91, 6.048], [8.604, 1.15, 8.281], [9.87, 1.815, 5.824], [2.74, 3.371, 10.537], [9.509, 8.672, 10.396], [7.294, 10.162, 11.367], [9.361, 3.34, 5.486], [0.924, 1.578, 5.359], [7.606, 2.42, 8.096], [9.434, 7.773, 8.004], [8.337, 8.736, 5.685], [9.773, 7.305, 9.512], [4.711, 6.505, 7.334], [2.597, 2.035, 15.166], [7.852, 10.403, 7.6], [5.078, 2.483, 11.597], [9.651, 4.77, 6.23], [9.295, 4.494, 7.802], [0.755, 6.729, 9.289], [6.132, 10.405, 5.642], [3.072, 6.178, 5.4], [8.999, 6.106, 10.243], [4.128, 8.732, 5.87], [7.008, 7.414, 7.42], [8.808, 6.131, 5.895], [6.715, 4.896, 8.184], [2.352, 7.602, 7.466], [3.368, 8.669, 10.526], [8.712, 0.802, 5.244], [4.037, 10.246, 12.551], [2.51, 1.845, 7.555], [8.967, 0.789, 9.816], [7.478, 7.824, 13.594], [0.316, 4.473, 11.217], [8.669, 1.693, 23.682], [3.898, 6.862, 19.422], [8.63, 10.246, 19.596], [4.442, 4.216, 15.305], [9.186, 2.193, 15.511], [8.638, 3.443, 21.728], [7.384, 6.697, 16.427], [7.841, 5.289, 18.899], [0.984, 8.679, 23.756], [7.559, 8.529, 19.34], [9.901, 3.682, 17.854], [2.234, 7.312, 18.446], [4.793, 5.181, 22.212], [8.672, 8.685, 23.692], [8.636, 10.432, 21.736], [7.18, 10.031, 15.324], [5.913, 3.434, 21.916], [3.423, 1.685, 23.694], [8.642, 6.943, 21.727], [4.637, 1.757, 20.02], [0.668, 6.937, 21.927], [5.731, 5.342, 16.337], [7.252, 3.884, 16.394], [9.983, 5.258, 20.178], [3.424, 8.676, 23.682], [7.382, 6.934, 23.309], [1.641, 4.86, 16.305], [10.049, 5.189, 22.214], [9.998, 8.812, 19.997], [8.735, 3.496, 12.411], [7.377, 3.438, 23.308], [3.39, 6.914, 21.734], [8.857, 6.975, 19.607], [5.585, 3.369, 19.601], [10.049, 8.684, 22.225], [3.383, 10.438, 21.738], [3.384, 3.425, 21.729], [3.422, 5.172, 23.688], [10.049, 1.686, 22.221], [0.982, 1.687, 23.751], [0.979, 5.187, 23.746], [7.38, 10.436, 23.316], [7.362, 1.32, 16.098], [0.763, 0.957, 16.613], [0.661, 3.436, 21.93], [2.134, 10.432, 23.326], [6.233, 8.682, 23.74], [0.662, 10.434, 21.942], [9.062, 3.462, 19.664], [8.21, 3.574, 14.314], [6.228, 5.185, 23.738], [4.585, 8.568, 19.977], [8.669, 5.193, 23.679], [8.641, 5.226, 16.977], [0.581, 3.049, 16.431], [9.846, 6.815, 17.722], [7.348, 2.583, 19.352], [2.132, 6.928, 23.319], [3.901, 2.808, 16.672], [2.267, 2.717, 17.765], [4.792, 1.686, 22.218], [4.798, 6.682, 17.57], [6.23, 1.691, 23.741], [9.884, 1.57, 20.038], [6.84, 2.119, 14.16], [4.8, 8.68, 22.216], [1.186, 6.646, 16.924], [5.908, 10.435, 21.932], [5.365, 1.444, 16.714], [2.133, 3.432, 23.317], [5.914, 6.931, 21.918], [4.806, 5.189, 20.143], [0.813, 7.555, 15.219], [5.574, 9.28, 17.581], [9.765, 4.69, 15.335], [2.849, 9.886, 15.769], [0.992, 0.248, 14.074], [5.041, 4.027, 17.805], [6.848, 5.809, 11.793], [2.132, 0.625, 19.416], [6.213, 9.712, 13.204], [2.3, 8.763, 13.848], [0.93, 2.035, 11.977], [7.277, 2.05, 11.419], [0.798, 5.719, 13.661], [8.687, 8.375, 15.416], [4.093, 2.854, 13.523], [8.091, 0.322, 17.789]]}, "structure_after_r2SCAN": {"cell_angstrom": [10.5, 10.5, 29.0], "elements": "Si Si Si O Si O Si O O O O Si Si Si Si O O Si O Si Si O O Si O Si O O Si O O Si O Si O Si Si O Si Si Si O O O O O O O O Si O O O O Si O O O O O O O O O O O O O O O O O O Hf Hf O O O O O O O O O Hf O O O O O O O O Hf O O O Hf O Hf O O Hf O Hf Hf Hf O O O Hf O O Hf Hf O O Hf O O Hf Hf O O O Hf Hf O O Hf Hf O Hf O O O O Hf Hf O O Hf O O O Ra O O O O O Ra Ca Ca O Ca Ca Ca Ca O", "tags": "1011110001110111010111011010011010000100011100000101010010010000010101112111121121112221222121112212112211222222221122221121211112112121121212211111111111111111", "positions_angstrom": [[3.048, 7.191, 11.118], [4.583, 10.281, 6.169], [5.562, 6.089, 10.961], [9.724, 0.154, 12.227], [1.976, 0.677, 15.462], [8.28, 3.82, 10.149], [7.96, 3.932, 8.555], [3.571, 0.845, 5.411], [2.392, 4.998, 7.673], [2.268, 4.176, 12.95], [5.871, 6.986, 9.668], [7.704, 6.417, 13.146], [2.43, 1.911, 5.928], [0.745, 0.606, 12.497], [4.414, 3.207, 10.396], [3.218, 0.701, 9.995], [4.439, 0.126, 7.772], [1.613, 3.561, 11.625], [9.932, 1.533, 7.427], [9.232, 4.79, 11.258], [8.869, 10.08, 10.936], [4.447, 6.774, 11.906], [4.771, 2.489, 8.95], [3.213, 10.05, 11.136], [5.166, 4.628, 10.446], [3.667, 1.329, 8.574], [3.057, 6.196, 9.829], [2.744, 3.464, 5.5], [8.448, 7.494, 6.726], [7.086, 5.384, 14.259], [1.673, 10.054, 11.718], [3.612, 7.319, 6.456], [1.954, 7.215, 12.276], [7.721, 10.218, 5.988], [0.664, 5.128, 5.807], [2.115, 6.365, 8.505], [6.062, 6.389, 8.195], [9.216, 5.91, 12.702], [2.249, 4.91, 6.048], [8.604, 1.15, 8.281], [9.87, 1.815, 5.824], [2.786, 3.383, 10.505], [9.519, 8.696, 10.415], [7.363, 10.225, 11.441], [9.361, 3.34, 5.486], [0.924, 1.578, 5.359], [7.606, 2.42, 8.096], [9.434, 7.773, 8.004], [8.337, 8.736, 5.685], [9.788, 7.34, 9.518], [4.711, 6.505, 7.334], [2.672, 2.164, 15.175], [7.852, 10.403, 7.6], [5.06, 2.414, 11.636], [9.651, 4.77, 6.23], [9.295, 4.494, 7.802], [0.784, 6.796, 9.308], [6.132, 10.405, 5.642], [3.072, 6.178, 5.4], [9.024, 6.117, 10.216], [4.128, 8.732, 5.87], [7.008, 7.414, 7.42], [8.808, 6.131, 5.895], [6.715, 4.896, 8.184], [2.352, 7.602, 7.466], [3.31, 8.626, 10.396], [8.712, 0.802, 5.244], [4.121, 10.049, 12.471], [2.51, 1.845, 7.555], [8.989, 0.801, 9.81], [7.668, 7.931, 13.634], [0.36, 4.472, 11.131], [8.738, 1.892, 23.744], [3.937, 7.034, 19.487], [8.708, 10.447, 19.649], [4.5, 4.411, 15.374], [9.266, 2.326, 15.57], [8.707, 3.643, 21.789], [7.437, 6.821, 16.464], [7.943, 5.488, 18.938], [1.053, 8.878, 23.817], [7.663, 8.718, 19.405], [9.962, 3.811, 17.904], [2.263, 7.39, 18.499], [4.862, 5.38, 22.274], [8.741, 8.884, 23.753], [8.705, 10.631, 21.797], [7.251, 10.173, 15.356], [5.982, 3.634, 21.977], [3.492, 1.885, 23.756], [8.71, 7.142, 21.788], [4.716, 1.931, 20.109], [0.737, 7.136, 21.988], [5.784, 5.48, 16.45], [7.325, 4.024, 16.442], [10.064, 5.454, 20.237], [3.493, 8.875, 23.744], [7.451, 7.133, 23.37], [1.78, 4.825, 16.428], [10.117, 5.388, 22.275], [10.105, 9.023, 20.033], [8.81, 3.561, 12.426], [7.446, 3.638, 23.37], [3.458, 7.114, 21.796], [8.959, 7.166, 19.637], [5.631, 3.546, 19.692], [10.118, 8.883, 22.287], [3.452, 10.637, 21.799], [3.453, 3.624, 21.79], [3.491, 5.371, 23.75], [10.118, 1.886, 22.282], [1.051, 1.886, 23.812], [1.048, 5.386, 23.808], [7.449, 10.635, 23.378], [7.41, 1.473, 16.124], [0.861, 0.971, 16.588], [0.73, 3.636, 21.991], [2.202, 10.632, 23.387], [6.302, 8.881, 23.801], [0.731, 10.633, 22.004], [9.141, 3.646, 19.725], [8.326, 3.717, 14.345], [6.296, 5.384, 23.799], [4.572, 8.768, 20.003], [8.738, 5.392, 23.741], [8.717, 5.361, 17.017], [0.657, 3.065, 16.536], [9.929, 6.969, 17.716], [7.411, 2.808, 19.437], [2.201, 7.128, 23.381], [3.919, 2.962, 16.733], [2.317, 2.669, 17.838], [4.861, 1.885, 22.28], [4.842, 6.836, 17.638], [6.299, 1.891, 23.803], [9.944, 1.755, 20.104], [6.94, 2.278, 14.173], [4.869, 8.879, 22.277], [1.288, 6.643, 16.969], [5.977, 10.635, 21.993], [5.408, 1.635, 16.71], [2.202, 3.632, 23.378], [5.983, 7.13, 21.979], [4.886, 5.391, 20.208], [1.068, 7.554, 15.261], [5.638, 9.433, 17.582], [9.849, 4.864, 15.376], [3.027, 10.008, 15.713], [1.121, 0.306, 14.063], [5.068, 4.166, 17.88], [6.894, 6.004, 11.819], [2.215, 0.468, 19.455], [6.272, 9.728, 13.254], [2.437, 8.814, 13.837], [1.023, 2.089, 12.009], [7.306, 2.099, 11.542], [0.861, 5.801, 13.657], [8.74, 8.504, 15.525], [4.178, 3.126, 13.563], [8.148, 0.526, 17.846]]}, "run_times": ["melt and quench of 2 cells with the learned potential PET-MAD, 64 runs (160 atoms): 3,443 to 6,582 s each on 4 vCPUs (AMD EPYC, Intel Xeon).", "r²SCAN relaxation, 127 runs (160 atoms): 231 to 2,718 s each on 16 vCPUs (AMD EPYC, Intel Xeon).", "HSE06 single point, 4 runs (160 atoms): 812 to 946 s each on 16 vCPUs (Intel Xeon)."]}